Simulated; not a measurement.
{"formula": "Ba5Al5Sn", "space_group": "P-6m2", "property": "relaxed structure and formation energy", "method": {"name": "r²SCAN", "program": "dft", "known_error": "On alloys and other crystals with few anions or none in our tests, it missed measured formation enthalpies by 0.05 eV per atom and volumes by 1.5% on average."}, "notes": ["A learned potential took the relaxation's first steps, and DFT finished it. No distortion of lower symmetry was looked for, except any that an order of spins or orbitals brings, so the crystal may be unstable against one.", "The values with spin–orbit coupling rest on a further run, with no atom moved. All the others leave it out.", "The hull is built from a list of measured and predicted phases of these elements, in the same method. Most of those were relaxed by a learned potential and then loosely by DFT, which in a few left the potential's cell as it was.", "The states at the Fermi level are averaged over about 0.1 eV.", "A label such as Ba1 counts that element's sites, in the structure's order.", "The formation energy is relative to bcc Ba, fcc Al and grey Sn.", "Our list of phases has no other structure of this formula, so none was compared.", "r²SCAN puts grey tin, the reference for Sn, about 0.1 eV per atom too far below white tin, the metal (against the real difference in Mehl et al., arXiv:2010.07168). So a metal's formation energy can be about 0.1 eV too high for each Sn atom, as our fit to measured intermetallics also finds, with a wide scatter. That changes its energy above the hull only where elemental Sn is a competing phase."], "values": {"formation_energy_eV_per_atom": -0.441, "energy_above_hull_meV_per_atom": 0, "cohesive_energy_eV_per_atom": 3.3, "band_gap_eV": 0.0, "states_at_fermi_level_per_eV_per_atom": 0.32, "unenhanced_sommerfeld_coefficient_mJ_per_K2_per_mol_of_atoms": 0.76, "density_g_per_cm3": 4.36, "volume_Å3_per_atom": 32.57, "magnetic_order": "none", "formation_energy_with_spin_orbit_eV_per_atom": -0.442, "band_gap_with_spin_orbit_eV": 0.0, "states_at_fermi_level_with_spin_orbit_per_eV_per_atom": 0.33, "dimensions_of_bonding": 3, "is_polar": false, "nearest_neighbours_Å": {"Al–Al": 2.71, "Ba–Al": 3.5, "Ba–Sn": 3.5}, "neighbours": {"Ba1": "3 Sn at 3.50 Å, 2 Al at 3.66 Å and 6 Ba at 4.17 Å", "Ba2": "9 Al (3 at 3.50 and 6 at 3.60 Å), 1 Sn at 3.68 Å and 4 Ba (3 at 3.78 and 1 at 3.88 Å)", "Ba3": "6 Al (3 at 3.74 and 3 at 3.77 Å), 7 Ba (3 at 3.78, 3 at 4.17 and 1 at 4.51 Å) and 3 Sn at 4.17 Å", "Al1": "3 Al at 2.71 Å and 7 Ba (3 at 3.50, 1 at 3.66 and 3 at 3.77 Å)", "Al2": "6 Al (2 at 2.71, 2 at 2.83 and 2 at 3.24 Å) and 6 Ba (4 at 3.60 and 2 at 3.74 Å) [distorted icosahedron]", "Sn": "11 Ba (3 at 3.50, 2 at 3.68 and 6 at 4.17 Å)"}, "lowest_mixture_of_other_formulas": [{"formula": "Ba21Al40", "space_group": "P31m", "share_of_atoms": 0.396, "formation_energy_eV_per_atom": -0.298, "structure_is_from": "the Materials Project"}, {"formula": "Ba7Al10", "space_group": "R-3m", "share_of_atoms": 0.331, "formation_energy_eV_per_atom": -0.299, "structure_is_from": "the Materials Project"}, {"formula": "Ba2Sn", "space_group": "Pnma", "share_of_atoms": 0.273, "formation_energy_eV_per_atom": -0.769, "structure_is_from": "the Materials Project"}], "energy_above_that_mixture_meV_per_atom": -15}, "structure": {"cell": {"a": 6.067, "c": 11.24}, "sites": [["Ba", "1a", 0, 0, 0], ["Ba", "2h", "1/3", "2/3", 0.3276], ["Ba", "2i", "2/3", "1/3", 0.2007], ["Al", "2g", 0, 0, 0.3257], ["Al", "3k", 0.8219, 0.1781, 0.5], ["Sn", "1c", "1/3", "2/3", 0]], "relaxed_in": "r²SCAN", "before_relaxation": {"source": "a calculated one from the Materials Project", "space_group": "P-6m2", "cell": {"a": 6.078, "c": 11.279}, "sites": [["Ba", "1a", 0, 0, 0], ["Ba", "2h", "1/3", "2/3", 0.3277], ["Ba", "2i", "2/3", "1/3", 0.2003], ["Al", "2g", 0, 0, 0.326], ["Al", "3k", 0.8223, 0.1777, 0.5], ["Sn", "1c", "1/3", "2/3", 0]]}}, "notes_on_the_results": {"notes": ["The relaxed crystal is itself among the listed phases, one from the Materials Project, and the Materials Project or the COD lists a sample in its space group.", "No moments survive from a start with parallel spins."]}, "run_times": {"relaxation_and_ground_state": ["r²SCAN single point, 4 runs (11 atoms): from 7 s (144 k-points, light settings) to 21 s (144 k-points, spin-polarised, light settings) on 4 vCPUs (AMD EPYC), summing to 55 s.", "r²SCAN relaxation (11 atoms, 144 k-points, 4 steps): 20 s on 16 vCPUs (AMD EPYC).", "r²SCAN single point with band energies (11 atoms, 196 k-points, bands at 84 k-points): 18 s on 16 vCPUs (Intel Xeon).", "r²SCAN single point with density of states (11 atoms, 75 k-points, 600-point k-mesh for the density of states): 14 s on 4 vCPUs (AMD EPYC).", "r²SCAN+SOC single point with density of states (11 atoms, 75 k-points, 600-point k-mesh for the density of states): 72 s on 16 vCPUs (Intel Xeon).", "Together these used 34 vCPU-minutes."]}}